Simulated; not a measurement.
{"formula": "ErW(CN)8·4H2O", "space_group": "P4/nmm", "property": "refractive index and optical absorption", "method": {"name": "r²SCAN+rVV10 by independent particles, moved to HSE06's gap, without excitons, local fields, phonons or spin–orbit coupling", "program": "our DFT code", "known_error": "We have no test on magnets or with 4f electrons held in the core, and in our tests on 54 other crystals with direct gaps over 1.2 eV, it missed the refractive index measured below the gap by 3% on average."}, "notes": ["Spin–orbit coupling, which is left out, may change the gap and this spectrum.", "Spin–orbit coupling, which is left out, may lower the onsets.", "The onsets share the error of HSE06's gap. In our one test on a magnet of a 4d or 5d metal HSE06's gap was about 2 eV wider than the measured one, and in 44 magnetic insulators of 3d metals it missed by 0.7 eV on average.", "The remaining notes are on the crystal's structure and ground state.", "Er is calculated as trivalent, with its 4f electrons held in the core, so their moment and levels are left out. Its PAW file is pslibrary's, regenerated with an added f projector that was set by agreement with VASP.", "Without a U, the gap in r²SCAN+rVV10 of a compound with moments on an open d shell can be several times too narrow.", "r²SCAN+rVV10 can choose the wrong magnetic order, or give one to a crystal that really has none."], "caution": "The crystal's structure or ground state is in some doubt; see the notes after the results.", "structure": {"origin_choice": 2, "cell": {"a": 10.393, "c": 7.669}, "sites": [["Er", "2c", 0.25, 0.25, 0.2923], ["W", "2a", 0.75, 0.25, 0], ["C", "8i", 0.25, 0.5529, 0.0807], ["C", "8i", 0.25, 0.6293, 0.772], ["O", "8j", 0.1146, 0.1146, 0.4503], ["N", "8i", 0.25, 0.0522, 0.1301], ["N", "8i", 0.25, 0.5658, 0.6481], ["H", "16k", 0.0433, 0.1501, 0.5181]], "relaxed_in": "r²SCAN+rVV10", "starting_structure": "a measured one from the Crystallography Open Database"}, "values": {"refractive_index_at_long_wavelengths": 1.7, "electronic_permittivity": 2.9, "refractive_index_at_589_nm": 1.21, "refractive_index_at_589_nm_by_polarisation": {"across c": 0.98, "along c": 1.67}, "birefringence_at_long_wavelengths": 0.009, "birefringence_at_589_nm": 0.699, "abbe_number": null, "onset_of_direct_absorption_at_1_per_μm_eV": 2.01, "onset_above_band_gap_eV": 0.01, "onset_of_direct_absorption_at_10_per_μm_eV": 2.02, "direct_absorption_at_589_nm_per_μm": 4.3, "efficiency_of_an_ideal_solar_cell_0.5_μm_thick_by_direct_absorption_percent": 4.4}, "ground_state": {"method": "r²SCAN+rVV10", "program": "our DFT code", "energy_above_hull_meV_per_atom": 390, "magnetic_order_without_4f_moments": "antiferromagnetic"}, "notes_on_the_results": {"notes": ["Every transition is moved up by 0.84 eV, which makes the least direct gap 2.01 eV, as in HSE06. That is also its band gap.", "The transition across r²SCAN+rVV10's least direct gap is weak: its Kane energy 2|p|²/m is 0.09 eV, as a mean over polarisations (0.13 across c and 0.00 along c). That is summed over the 2 transitions within about 0.03 eV of the lowest. No transition at that point up to 3.0 eV higher has a mean Kane energy of 1 eV. But absorption is strong just above that gap, so the transition across the least direct gap doesn't describe the edge.", "Up to 9 eV, the mean ε₂, smoothed by 0.1 eV, has 7 peaks, of which the lowest in energy and the most prominent are 0.87 at 2.0 eV, 0.77 at 4.1 eV, 0.87 at 4.8 eV and 3.1 at 8.1 eV.", "Light of 589 nm lies above the direct gap, so the index there is the real part of a complex one, which we haven't tested and which can change fast with the wavelength. The mean index doesn't rise from 656 nm to 486, where it is 1.85 and 1.71, so it has no Abbe number.", "The mean indices, the absorption, its onsets and the efficiency are from n and k averaged over the three principal polarisations, whose permittivities are the eigenvalues of the complex tensor. The electronic permittivity is the mean of those eigenvalues in the static limit, and so needn't be the mean index squared. At 589 nm the three polarisations have indices of 0.98, 0.98 and 1.67, and coefficients 4πk/λ of 6.1, 6.1 and 0.63 per μm. Where the polarisations differ much, a real film or powder can be far from their mean, depending on its grains' size and orientation.", "Sunlight (AM1.5G) offers 14.4 mA/cm² above the band gap of 2.01 eV, of which a film 500 nm thick on a mirror, with no reflection at its front, absorbs 2.9. With only the radiative loss of a perfect absorber with that gap, a film's efficiency would be 4.4%.", "In a magnet one shift for all transitions is crude, and those within an ion's own shell, which colour many such crystals, are missing. Local fields would lower the index and the absorption most for light polarised perpendicular to its layers. In our tests on four layered semiconductors, that index less the one within the layers was 0.2 to 0.6 too high, so a large birefringence may be half the real one, and a small one many times too small or of the wrong sign. If p, d or f levels of W form a band edge, spin–orbit coupling mixes them, which can brighten a weak or forbidden transition, though not one that parity forbids. The 4f electrons of Er are held in the core, so every transition from or to them is missing, and the real crystal can absorb light below these onsets.", "The remaining notes are on the crystal's structure and ground state.", "The ground state leaves out spin–orbit coupling, which is strong on W, and can change or remove the moments, and with them the order and any gap."]}, "run_times": {"this_property": ["Our DFT code, HSE06 single point with band energies (120 atoms, 4 k-points, bands at 2 k-points, spin-polarised): 2.7 h on 32 vCPUs (AMD EPYC).", "Our DFT code, r²SCAN+rVV10 single point with independent-particle optics (120 atoms, 36 k-points, 393 empty bands, k·p interpolation between the k-points, spin-polarised): 49 min on 32 vCPUs (AMD EPYC).", "Our DFT code, r²SCAN+rVV10 single point with independent-particle optics (120 atoms, 36 k-points, 1 k-point for the optics, 191 empty bands, spin-polarised): 3.5 min on 16 vCPUs (AMD EPYC).", "Together these used 112 vCPU-hours."]}}